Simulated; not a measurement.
{"formula": "LiZnN", "space_group": "F-43m", "property": "second-order optical susceptibility", "method": {"name": "r²SCAN perturbation theory to third order, for the electrons at low frequency with the ions held", "program": "The DFT code, with our own scripts for the figures over directions", "known_error": "In our tests on CdTe, ZnGeP₂, GaAs and ZnO, whose gaps in r²SCAN are under 1.5 eV, the largest entries were 1.2, 1.2, 1.35 and 3.2 times those measured with infrared light (ZnO's by Zu et al., arXiv:2304.14532), and a smaller entry was far rougher."}, "notes": ["The response has local fields but no excitons, and keeps r²SCAN's own gap, which is about 1.1 eV on its k-mesh, though a mesh can miss the band edges.", "d is half of χ⁽²⁾, in Voigt's notation with x, y and z along a, b and c. Symmetry, and Kleinman's at low frequency, gives the entries that aren't listed, and all change sign in the inverted crystal.", "A powder's d is Kurtz and Perry's root mean square over orientations, which ignores phase matching. The largest d is a size, without its sign.", "Miller's ratio is the powder's d over the cube of the mean linear susceptibility.", "A direction in square brackets is a lattice vector's."], "caution": "The crystal's structure or ground state is in some doubt; see the notes after the results.", "structure": {"cell": {"a": 4.863}, "sites": [["Li", "4a", 0, 0, 0], ["Zn", "4b", 0.5, 0.5, 0.5], ["N", "4c", 0.25, 0.25, 0.25]], "relaxed_in": "r²SCAN", "starting_structure": "a measured one from the Crystallography Open Database"}, "values": {"powder_d_pm_per_V": 20.7, "largest_d_with_pump_and_harmonic_polarised_alike_pm_per_V": 28.3, "light_polarised_for_that_d": "along [111]", "d_pm_per_V": {"d14": -24.5}, "refractive_index": 2.537, "miller_ratio_pm_per_V": 0.129}, "ground_state": {"method": "r²SCAN", "program": "dft", "energy_above_hull_meV_per_atom": 0, "magnetic_order": "none"}, "notes_on_the_results": {"notes": ["The remaining notes are on the crystal's structure and ground state.", "Learned potentials relaxed some other structures of this formula and put them higher, and DFT didn't calculate them, so one may still be lower.", "At its size, the gap in r²SCAN is typically 20 to 40% too narrow, by our tests, and can be under half the real one."]}, "run_times": {"this_property": ["r²SCAN DFPT Raman tensors and χ⁽²⁾ with their ground state (3 atoms, 7×7×7 k-mesh, 20×20×20 k-mesh for the density and further k-points of its own for the field's response): 55 s on 16 vCPUs (AMD EPYC)."]}}